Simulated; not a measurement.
{"material": "amorphous Ni₆₃Ir₂₈P₉", "nominal_atomic_percent": {"Ir": 28.0, "Ni": 63.0, "P": 9.0}, "how_its_cells_were_made": "The learned potential PET-MAD-S 1.6 cooled 6 melts of about 100 atoms (starting temperature 1800 to 2200 K) at 20 to 24 K/ps, with its pressure corrected to DFT's, to 45% of their starting temperature, and then to 300 K in a few ps. VASP, in r²SCAN at one k-point, without spin, then relaxed each glass's atoms and volume at 0 K. So fast a quench leaves more disorder than a real glass has, and the composition may really crystallise or unmix.", "cell": "Number 5 of 6. One cell's values scatter about the glass's.", "atoms_in_the_cell": {"Ir": 27, "Ni": 61, "P": 9}, "structure": {"method": "A learned potential's quench, relaxed in r²SCAN by VASP.", "cubic_cell_side_angstrom": 10.495, "positions_angstrom": {"Ir": [[2.32, 6.31, 9.17], [3.03, 9.23, 4.91], [4.3, 5.07, 10.12], [8.2, 3.8, 10.33], [1.48, 9.89, 6.99], [8.92, 9.13, 3.98], [7.42, 3.49, 7.61], [9.31, 8.04, 8.87], [5.4, 2.74, 5.64], [5.81, 5.29, 6.16], [3.18, 5.12, 7.02], [6.69, 1.97, 3.34], [2.37, 2.21, 0.68], [10.18, 6.2, 5.5], [6.8, 9.29, 5.48], [1.47, 4.26, 5.23], [7.94, 9.67, 0.39], [9.93, 2.95, 8.53], [1.56, 8.71, 9.52], [7.17, 7.32, 7.37], [5.19, 9.23, 7.54], [1.51, 5.79, 3.09], [9.1, 0.68, 2.43], [5.8, 6.01, 3.62], [2.81, 0.81, 2.93], [5.78, 0.03, 9.77], [1.06, 2.0, 6.84]], "Ni": [[7.85, 1.43, 9.12], [5.41, 8.54, 3.59], [6.69, 7.75, 9.84], [4.85, 6.62, 8.11], [6.56, 5.35, 9.06], [3.58, 7.1, 3.45], [0.69, 7.43, 7.4], [9.6, 3.65, 6.11], [3.02, 2.25, 4.98], [0.73, 5.01, 7.51], [8.51, 1.45, 6.77], [8.83, 5.53, 8.23], [3.85, 4.81, 4.6], [2.2, 3.45, 2.96], [9.13, 8.63, 6.44], [3.12, 7.36, 1.07], [0.72, 2.06, 4.36], [3.84, 1.69, 9.03], [7.77, 6.99, 4.75], [0.65, 10.35, 3.51], [1.45, 0.89, 9.19], [9.69, 1.47, 0.12], [1.58, 8.29, 2.82], [4.18, 8.24, 9.68], [3.77, 0.63, 6.58], [1.99, 4.85, 0.76], [4.96, 3.7, 8.03], [0.59, 8.46, 5.04], [5.45, 6.66, 1.22], [6.89, 10.13, 2.71], [9.88, 6.98, 3.11], [3.92, 5.08, 2.2], [0.81, 7.05, 0.87], [8.5, 3.2, 2.27], [8.97, 6.99, 0.6], [7.56, 9.72, 8.08], [3.36, 10.31, 0.33], [5.01, 1.11, 1.53], [7.41, 7.85, 2.27], [7.29, 1.56, 0.95], [9.95, 4.32, 3.78], [2.23, 6.74, 5.38], [9.97, 8.88, 1.72], [7.44, 4.15, 4.48], [8.89, 2.06, 4.46], [5.98, 1.26, 7.61], [1.05, 0.08, 1.14], [2.17, 3.62, 8.96], [0.27, 2.43, 2.08], [3.04, 7.97, 7.28], [8.06, 5.56, 2.62], [6.23, 4.15, 1.8], [4.95, 0.36, 4.35], [5.35, 9.04, 1.21], [9.86, 0.14, 8.16], [5.88, 2.74, 9.98], [0.05, 5.45, 9.75], [4.48, 2.85, 3.16], [10.11, 0.22, 5.57], [4.77, 7.46, 5.65], [10.13, 4.9, 1.51]], "P": [[0.43, 3.38, 0.07], [10.14, 9.8, 10.17], [3.58, 9.19, 2.47], [7.27, 5.78, 0.57], [3.22, 2.75, 7.13], [8.17, 5.36, 6.21], [4.37, 3.2, 0.97], [3.27, 10.09, 8.58], [6.94, 1.05, 5.42]]}}, "density": {"method": "The volume that VASP's r²SCAN gave after the learned potential's quench.", "known_error": "Against 31 measured amorphous metals it was 3% high on average, and its root-mean-square error in a change was 9%.", "g_per_cm3": 13.0}, "resistivity": {"method": "Calculated by the Kubo–Greenwood formula, in r²SCAN without spin, by our plane-wave PAW DFT code, at 500 eV on a shifted 3×3×3 mesh. The formula's delta function is broadened to a half-width of 0.1 eV at 1/e of its height. The conductivity is averaged over the axes. The structure is VASP's relaxed one, with no thermal motion, so the temperature enters only by the Fermi function. Spin–orbit coupling, localisation beyond the cell, and a real sample's impurities, voids and surfaces are left out.", "known_error": "It narrowly missed our bar on 93 measured amorphous metals with under 40% of Mn, Fe and Co. It was about 10% low on average, and the root-mean-square error of the logarithm was 26% (32% among films), against 53% for one constant. By a split made afterwards, the 71 that are based on transition metals give 21% against 28%, with 83% of clearly different pairs in the right order, where our bar is 85%. All ten that measure over 300 µΩ cm came out at 0.4 to 0.7 of that. Only one of the 93 held nitrogen, and none was a boride or phosphide of an early transition metal.", "cautions": ["Some of these results are doubtful; see the notes after them."], "at_300_k_microohm_cm": 95.8, "at_other_broadenings_microohm_cm": {"0.05 eV": 97.1, "0.2 eV": 95.4, "0.4 eV": 97.0}, "notes_on_the_results": {"cautions": ["In this cell, Bragg reflections are stronger than in most of our glasses, and such partial order can lower the resistivity.", "Among the 16 checked alloys that were calculated at under 100 µΩ cm, one constant did nearly as well as this method (27% against 24%), and so good a conductor can need a larger cell."]}}, "density_of_states": {"method": "Our sums over the same levels, in r²SCAN without spin, by our plane-wave PAW DFT code, each broadened by exp(−x²/s²) with s = 0.15 eV, and counting both spins.", "known_error": "It wasn't checked against measurements. A measured Sommerfeld coefficient is larger than the bare one, by the electrons' coupling to vibrations and spins.", "at_the_fermi_level_per_ev_and_atom": 1.3}, "run_times": ["r²SCAN ground state and Kubo–Greenwood sums in our DFT code (97 atoms): 201 s on 16 vCPUs (AMD EPYC)."]}